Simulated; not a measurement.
{"title": "On bare Cr₂O₃(01-12), ZrCl₄ converts the oxide: one Cr atom leaves with Cl ligands, and the rest of the reagent stays", "sort": "conversion", "process": "A model of a step in thermal atomic layer etching. Materials and reagents are varied systematically, so this pair needn't be a known or workable etch.", "surface": "bare Cr₂O₃(01-12). The reacting atom is one of the top Cr atoms, chosen for its low coordination. It starts with 5 O as neighbours.", "notation": "Each energy is that of its equation's right side less the left, so it's negative where energy is released. What isn't in square brackets is a gas.", "series": [{"series": "On oxides, ZrCl₄ converts the oxide: a metal atom leaves with Cl ligands, and the rest of the reagent stays", "what_changes": "the surface", "here": "bare Cr₂O₃(01-12)"}, {"series": "On bare Cr₂O₃(01-12), a reagent converts the oxide: one Cr atom leaves with Cl ligands, and the rest of the reagent stays", "what_changes": "the reagent", "here": "ZrCl₄"}, {"series": "On bare Cr₂O₃(01-12), MCl₄ converts the oxide: one Cr atom leaves with Cl ligands, and the rest of the reagent stays", "what_changes": "the central atom M", "here": "Zr"}], "method": {"slab": "The slab was cut from the crystal, at r²SCAN+rVV10's lattice, as a stoichiometric and nonpolar one whose ending the learned potential PET-MAD chose. Both its sides were relaxed in r²SCAN+rVV10 before its lowest atoms were held. Its ions start in high spin, in an antiferromagnetic order. The searches for lower electronic states keep that order, and no Hubbard U is used. For this record DFT relaxed all but the 40 held atoms of the slab's 150 (Cr₆₀O₉₀), in a periodic cell of 11.22 by 11.79 Å at 86° (1.32 nm²) that is 30 Å high.", "dft": "Plane-wave PAW DFT in our DFT code, with a cutoff of 570 eV (around which the plane waves fade out), the Γ point alone, Gaussian smearing of 0.02 eV and a dipole correction. Each gas is one molecule in a box, at the same cutoff. Structures were converged on r²SCAN+rVV10's own forces, to 0.03 eV/Å unless a doubt says otherwise, by our optimiser, in which a learned potential only chooses the next point. Each energy is then a single point with a search for lower electronic states, magnetic ones included. The values in HSE06-D3(BJ), rev-vdW-DF2, RPBE and ωB97M-V are such single points on r²SCAN+rVV10's structures, and not those methods' own minima or saddles. RPBE has no dispersion term, so can put a state that dispersion binds, as it does a large adsorbed molecule, far too high.", "search": "Each changed surface was searched with the potential PET-MAD-S 1.6, learned from r²SCAN without spin, with D3(BJ) added, in 432 relaxations from random starts, short hot dynamics, ligands placed anew and hops of anions. That potential was shown Ga in place of Cr. The lowest forms were then annealed and ranked again by a second learned potential, for further starts. Only forms in which every ligand is whole and bonded to some metal atom or the new centre, and no other metal atom has moved by over 1.6 Å, were counted. Those counts include a deeper search, from new starts and with more moves of anions, for the surface with 1 Zr in place of its Cr atom, and 1 Cl adsorbed. Molecules' shapes and spins were searched with the learned potential OrbMol-v2. DFT relaxed the lowest one or few of each, and its own lowest is given. A lower form may exist."}, "known_errors": ["This sort of step hasn't been checked against measurements on surfaces.", "A search with twice the effort and another seed led DFT to a form of one of the changed surfaces over 0.1 eV lower in 11 of 46 repeated cases (by up to 1.33 eV). Those repeats were made without any deeper search. On halides, slabs with 1.5 to 2.1 times the atoms changed 12 cases' energies by 0.076 eV on average (2.1% of their mean size), and by at most 0.22. VASP, on the same structures and where it found the same total moments, changed 26 cases' energies by 0.035 eV on average (1.3% of their mean size), and by at most 0.18. A finer k-mesh changed 24 cases' energies by 0.007 eV on average (0.2% of their mean size), and by at most 0.08.", "With two or more ligands on the atom, one search alone can miss a far lower form. ", "Molecules and crystals passed our check of the changes between like cases, against measured or tabulated enthalpies, which include the vibrations that these energies lack. r²SCAN+rVV10's mean errors, with their shares of the enthalpies' mean size, were 0.17 eV (5%) for 19 sublimations of halides, 0.10 eV (9%) for 13 gaseous dimers and adducts, 0.31 eV (33%) for 9 gas reactions that each exchange two to four F for Cl (half of it from InF₃ alone) and 0.33 eV (35%) for 4 reactions that form gaseous acetylacetonates. In the first two groups its values mostly lie above the enthalpies. On r²SCAN+rVV10's structures the four shares were 4, 8, 50 and 52% in HSE06-D3(BJ); 11, 10, 39 and 46% in rev-vdW-DF2; 43, 42, 41 and 53% in RPBE; 4, 5, 35 and 24% in ωB97M-V.", "Energies are electronic ones, extrapolated to no smearing, with no zero-point, thermal or entropy terms and no spin–orbit coupling. They hold for this slab and coverage, and the slab's size wasn't varied for this case.", "These are differences between minima. No barrier was calculated, nor any decomposition of the ligands, and each gas is the one written molecule, though some would condense or form larger ones.", "A conversion counts from the free reagent and the bare surface, so it includes the binding of all that stays. The merely adsorbed reagent may lie far lower, so a negative value doesn't show that the oxide is etched."], "values": [{"quantity": "energy of the conversion", "definition": "[the starting surface] + ZrCl₄ → [the surface with 1 Zr in place of its Cr atom, and 1 Cl adsorbed] + CrCl₃", "eV": {"r²SCAN+rVV10": -0.14, "HSE06-D3(BJ)": -0.55, "rev-vdW-DF2": -0.19, "RPBE": 0.0, "ωB97M-V": -0.44}, "agreement": "The 4 methods with dispersion agree on the sign, and span 0.41 eV, at least twice the size of r²SCAN+rVV10's value."}], "states": {"about": "All of these are r²SCAN+rVV10's, unless a key names another method. An atom's number is its place in the cell, and a bonded neighbour is any atom within about 1.3 times the sum of the covalent radii. Atoms' moments are Hirshfeld's. A slab's gap and edges are those of the whole thin slab at its k-points, surface states and underside included, so they aren't the material's own. Where a molecule has no bound empty level, its LUMO is a state of its box. The dipole is the whole cell's, and is positive where its positive end is on top. Numbers differ from state to state. Positions are those of the reacting atom, its ligands and their bonded neighbours, or of the atoms around a vacancy, with the vacuum along +z.", "each": [{"state": "the starting surface", "formula": "Cr₆₀O₉₀", "bonded_neighbours_Å": {"Cr60": "O133 1.88, O130 1.92, O131 1.94, O117 1.98, O127 2.04"}, "bonds_that_tie_it_to_the_surface_Å": {"Cr60": [1.88, 1.92, 1.94, 1.98, 2.04]}, "bader_charges_e": {"Cr60": 1.8}, "moments_muB": {"cell": 0.0, "Cr60": 2.66, "sizes on the other Cr": "2.56 to 2.66"}, "gap_eV": {"r²SCAN+rVV10": 1.7, "HSE06-D3(BJ)": 3.54}, "band_edges_from_the_vacuum_eV": {"r²SCAN+rVV10": {"highest_filled": -5.16, "lowest_empty": -3.45}, "HSE06-D3(BJ)": {"highest_filled": -6.39, "lowest_empty": -2.85}}, "dipole_e_Å": 0.0, "positions_Å": "Cr60 1.31 7.80 14.93; O117 2.99 8.68 14.37; O127 2.21 6.06 14.37; O130 0.54 7.76 13.18; O131 -0.12 6.57 15.38; O133 0.35 9.36 15.38"}, {"state": "ZrCl₄", "formula": "ZrCl₄", "bonded_neighbours_Å": {"Zr1": "Cl5 2.32, Cl2 2.32, Cl4 2.32, Cl3 2.32"}, "bader_charges_e": {"Zr1": 2.35, "Cl5": -0.59}}, {"state": "the surface with 1 Zr in place of its Cr atom, and 1 Cl adsorbed", "formula": "Cr₅₉ZrO₉₀Cl", "other_starts_relaxed_by_dft_lie_higher_by_eV": [0.0, 1.05], "bonded_neighbours_Å": {"Zr150": "O132 1.97, O130 2.02, O116 2.12, O126 2.21, O129 2.44, Cl151 2.39"}, "bonds_that_tie_it_to_the_surface_Å": {"Zr150": [1.97, 2.02, 2.12, 2.21, 2.44]}, "ligands'_bonds_to_metal_atoms_Å": ["Cl: Cl151–Zr150 2.39"], "bader_charges_e": {"Zr150": 2.59, "Cl151": -0.68}, "moments_muB": {"cell": -3.0, "Zr150": 0.0, "sizes on the other Cr": "2.55 to 2.66"}, "gap_eV": {"r²SCAN+rVV10": 1.66, "HSE06-D3(BJ)": 3.5}, "band_edges_from_the_vacuum_eV": {"r²SCAN+rVV10": {"highest_filled": -5.65, "lowest_empty": -4.0}, "HSE06-D3(BJ)": {"highest_filled": -6.9, "lowest_empty": -3.4}}, "dipole_e_Å": -0.36, "positions_Å": "O116 3.01 8.68 14.39; O126 2.23 6.05 14.40; O129 0.56 7.76 13.22; O130 -0.15 6.54 15.43; O132 0.32 9.42 15.42; Zr150 1.43 7.80 15.50; Cl151 2.26 7.67 17.74"}, {"state": "CrCl₃", "formula": "CrCl₃", "bonded_neighbours_Å": {"Cr1": "Cl2 2.12, Cl3 2.12, Cl4 2.12"}, "bader_charges_e": {"Cr1": 1.52, "Cl2": -0.51, "Cl3": -0.51, "Cl4": -0.51}, "moments_muB": {"molecule": 3.0, "Cr1": 2.97}, "homo_lumo_gap_eV": {"r²SCAN+rVV10": 1.6, "HSE06-D3(BJ)": 3.29}, "positions_Å": "Cr1 7.63 8.34 7.61; Cl2 9.71 8.26 7.17; Cl3 6.33 7.13 6.43; Cl4 7.06 8.74 9.61"}]}, "run_times": ["r²SCAN+rVV10 relaxation in our DFT code, with the learned potential PET-MAD choosing the steps, 4 runs (150 to 151 atoms): 301 to 787 s each on 16 vCPUs (AMD EPYC, Intel Xeon).", "r²SCAN+rVV10 single point in our DFT code, with a search for lower electronic states, 4 runs (150 to 151 atoms): 132 to 423 s each on 16 vCPUs (AMD EPYC, Intel Xeon, Intel Xeon 6975P-C).", "search for low forms with the learned potential PET-MAD and D3(BJ), 4 runs (151 to 152 atoms): 2,113 to 3,098 s each on 16 vCPUs (AMD EPYC, Intel Xeon).", "search for low forms with the learned potential PET-MAD and D3(BJ) (150 atoms): 2,952 s on 32 vCPUs (AMD EPYC).", "rev-vdW-DF2 single point in our DFT code, with a search for lower electronic states, 2 runs (150 to 151 atoms): 69 to 125 s each on 16 vCPUs (AMD EPYC).", "RPBE single point in our DFT code, with a search for lower electronic states, 2 runs (150 to 151 atoms): 64 to 260 s each on 16 vCPUs (AMD EPYC, Intel Xeon).", "HSE06-D3(BJ) single point in our DFT code, with a search for lower electronic states (150 atoms): 34 s on one H200.", "ωB97M-V single point in our DFT code, with a search for lower electronic states (150 atoms): 69 s on one H200.", "search for a molecule's low forms with the learned potential OrbMol-v2, 2 runs (4 to 5 atoms): 11 to 14 s each on 8 vCPUs (Intel Xeon).", "r²SCAN+rVV10 relaxation of a molecule in our DFT code, with the learned potential OrbMol-v2 choosing the steps, 2 runs (4 to 5 atoms): 17 to 467 s each on 16 vCPUs (AMD EPYC, Intel Xeon).", "r²SCAN+rVV10 single point of a molecule in our DFT code, with a search for lower electronic states, 2 runs (4 to 5 atoms): 36 to 334 s each on 8 vCPUs (AMD EPYC, Intel Xeon).", "rev-vdW-DF2 single point of a molecule in our DFT code, with a search for lower electronic states, 2 runs (4 to 5 atoms): 20 to 40 s each on 8 vCPUs (AMD EPYC).", "RPBE single point of a molecule in our DFT code, with a search for lower electronic states, 2 runs (4 to 5 atoms): 10 to 18 s each on 8 vCPUs (AMD EPYC).", "HSE06-D3(BJ) single point of a molecule in our DFT code, with a search for lower electronic states (5 atoms): 12 s on one H200.", "ωB97M-V single point of a molecule in our DFT code, with a search for lower electronic states (5 atoms): 21 s on one H100.", "anneals by molecular dynamics, and relaxations with a learned potential, and not DFT (151 atoms): 63 s on one shared H100.", "HSE06-D3(BJ) single point in our DFT code, with a search for lower electronic states (151 atoms): 23 s on one H100.", "ωB97M-V single point in our DFT code, with a search for lower electronic states (151 atoms): 75 s on one H100.", "HSE06-D3(BJ) single point of a molecule in our DFT code, with a search for lower electronic states (4 atoms): 74 s on 16 vCPUs (Intel Xeon).", "ωB97M-V single point of a molecule in our DFT code, with a search for lower electronic states (4 atoms): 161 s on 16 vCPUs (Intel Xeon)."]}